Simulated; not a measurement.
{"formula": "Ca4Ta6O19", "space_group": "I23", "property": "Seebeck coefficient against doping and temperature", "of": {"carriers": "holes"}, "method": {"name": "Boltzmann equation at a constant relaxation time, on r²SCAN's bands with spin–orbit coupling", "program": "The DFT code and BoltzTraP2 26.3.1", "known_error": "In our only tests with gaps over 1 eV in r²SCAN, on three oxides and TiCoSb, whose gaps reach 2.2 eV, it fell short of all 14 measured coefficients, typically by a third."}, "notes": ["BoltzTraP2 interpolated the bands from 33 k-points that symmetry leaves distinct, and misses further points near the edges by about 2 meV.", "Each mass is that of one parabolic band with as many holes and the same conductivity or Seebeck coefficient.", "While one sign of carrier conducts, the coefficient depends on how the relaxation time changes with energy, and not on its length. The second set of values has scattering in proportion to the density of states, which in doped crystals missed measurements by more, nearly always falling short, and sometimes had the wrong sign.", "Doping only moves the Fermi level in the static crystal's bands, which is crude at 10²¹ per cm³. Phonon drag and polarons are left out, and whether the crystal can be so doped or so heated isn't calculated.", "The remaining notes are on the crystal's structure and ground state.", "In a wide-gap oxide of Ti, V, Nb, Ta, Mo or W, the gap in r²SCAN is typically 0 to 15% below the measured edge of absorption, by our tests."], "caution": "Some of these results are doubtful; see the notes after them.", "values": {"net_doping_per_cm3": [1e+18, 1e+19, 1e+20, 1e+21], "seebeck_coefficient_microvolt_per_K": {"300 K": [663, 467, 283, 142], "600 K": [789, 591, 394, 204], "900 K": [834, 636, 438, 242]}, "seebeck_coefficient_with_scattering_by_density_of_states_microvolt_per_K": {"300 K": [536, 339, 151, 1], "600 K": [677, 479, 282, 99], "900 K": [748, 550, 352, 161]}, "conductivity_over_relaxation_time_1e18_per_ohm_m_s": {"300 K": [0.0087, 0.086, 0.8, 5.6], "600 K": [0.0041, 0.04, 0.4, 3.5], "900 K": [0.0027, 0.027, 0.27, 2.5]}, "fermi_level_below_the_valence_band_top_eV": {"300 K": [-0.12, -0.06, 0.0, 0.07], "600 K": [-0.35, -0.23, -0.11, 0.02], "900 K": [-0.59, -0.42, -0.24, -0.05]}, "conductivity_mass_in_electron_masses": {"300 K": [3.2, 3.3, 3.5, 5.0], "600 K": [7.0, 7.0, 7.1, 8.1], "900 K": [11, 11, 11, 12]}, "seebeck_mass_in_electron_masses": {"300 K": [3.7, 3.8, 4.1, 5.7], "600 K": [4.9, 4.9, 5.0, 5.0], "900 K": [4.7, 4.7, 4.7, 4.6]}, "highest_power_factor_over_relaxation_time_1e10_W_per_m_K2_s": {"300 K": 11, "600 K": 14, "900 K": 14}, "doping_at_that_power_factor_per_cm3": {"300 K": 9e+20, "600 K": 1e+21, "900 K": 1e+21}, "seebeck_coefficient_at_that_power_factor_microvolt_per_K": {"300 K": 147, "600 K": 204, "900 K": 242}, "gap_of_these_bands_eV": 3.31}, "structure": {"cell": {"a": 9.258}, "sites": [["Ca", "8c", 0.1408, 0.1408, 0.1408], ["Ta", "12e", 0.167, 0.5, 0], ["O", "2a", 0, 0, 0], ["O", "12d", 0.3621, 0, 0], ["O", "24f", 0.0239, 0.2866, 0.3278]], "relaxed_in": "r²SCAN", "starting_structure": "a calculated one from the Alexandria database"}, "ground_state": {"method": "r²SCAN", "program": "dft", "energy_above_hull_meV_per_atom": 117, "magnetic_order": "none"}, "notes_on_the_results": {"notes": ["The bands have a gap of 3.31 eV, against a gap of 3.30 eV without spin–orbit coupling.", "Within 0.3 eV of their top, the valence bands have maxima at Γ (one valley), at N (6 valleys, 0.07 eV lower), at a point near k = (0.3, 0, 0.23) (12 valleys, in one spin–orbit branch, 0.11 eV lower), at a point near k = (0.32, 0.08, 0) (one valley, in one spin–orbit branch, 0.16 eV lower) and further off at other points. Here k is in the reciprocal axes of the conventional cell. Valleys with a barrier of under 15 meV between them count as one. Where the coupling parts the spins, a valley that is named for a point may lie beside it.", "The highest power factor is sought among the dopings of 10¹⁷ to 10²¹ per cm³ that give the coefficient the carriers' own sign, and leave the Fermi level within 0.5 eV of the gap. At 600 and 900 K it is still rising at one of those limits."]}, "run_times": {"this_property": ["r²SCAN+SOC single point with band energies, 3 runs (29 atoms, 3×3×3 k-mesh): from 18 s (bands at 2 k-points) to 47 s (bands at 11 k-points) on 16 vCPUs, summing to 1.7 min.", "BoltzTraP2, band interpolation and Boltzmann transport (29 atoms, 46 bands, 33 irreducible k-points): 8 s on 4 vCPUs (Intel Xeon).", "BoltzTraP2, band interpolation and search for valleys (29 atoms, 46 bands, 33 irreducible k-points): 2 s on 4 vCPUs (Intel Xeon).", "Together these used 28 vCPU-minutes."]}}